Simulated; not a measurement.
{"formula": "Co3S4", "space_group": "Fd-3m", "property": "shifts of the vibrations at Γ with pressure", "method": {"name": "harmonic modes at Γ, from force constants by displacements in r²SCAN, in cells with 2% less and more volume, with the shape and atoms relaxed, in the same magnetic order", "program": "The DFT code, with our own scripts for the modes and their slopes", "known_error": "We haven't tested a magnet's slopes against measurement, but in 14 insulators without moments, half of 62 measured slopes, all under 10 cm⁻¹ per GPa, were met within 0.4."}, "notes": ["A Grüneisen parameter is −d ln ν/d ln V, and a slope is that times the frequency over the bulk modulus, both at zero pressure and 0 K.", "In our tests, two codes' Grüneisen parameters differed by up to 0.15 for lines above 170 cm⁻¹, and mostly by up to 0.4 for those from 90 to 150, and none under 90 was compared. For a line near 90 cm⁻¹ that pressure softens fast, they were −5.9 and −4.4.", "Polar modes are taken at their transverse frequencies.", "The remaining notes are on the crystal's structure and ground state.", "r²SCAN's large moments can open a gap in a chalcogenide or pnictide of Fe, Co or Ni that is really a metal, as FeSe is, though a real gap may also be over twice as wide.", "r²SCAN can choose the wrong magnetic order, or give one to a crystal that really has none."], "values": {"highest_mode_slope_cm-1_per_GPa": 2.9, "highest_mode_gruneisen_parameter": 0.8, "least_gruneisen_parameter_of_modes_from_50_cm-1": -0.2, "modes": [{"frequency_cm-1": 156, "symmetry": "T2g", "allowed_in": "Raman", "gruneisen_parameter": 1.1, "slope_cm-1_per_GPa": 1.6, "kinetic_energy_and_motion": "Co 79%, S 21%"}, {"frequency_cm-1": 166, "symmetry": "T1u", "allowed_in": "infrared", "gruneisen_parameter": -0.2, "slope_cm-1_per_GPa": -0.3, "kinetic_energy_and_motion": "Co 72%, S 28%"}, {"frequency_cm-1": 168, "symmetry": "T2u", "allowed_in": "neither Raman nor infrared", "gruneisen_parameter": 0.1, "slope_cm-1_per_GPa": 0.2, "kinetic_energy_and_motion": "Co 63%, S 37%"}, {"frequency_cm-1": 260, "symmetry": "Eu", "allowed_in": "neither Raman nor infrared", "gruneisen_parameter": 0.36, "slope_cm-1_per_GPa": 0.9, "kinetic_energy_and_motion": "Co 88%"}, {"frequency_cm-1": 269, "symmetry": "T1g", "allowed_in": "neither Raman nor infrared", "gruneisen_parameter": 1.07, "slope_cm-1_per_GPa": 2.7, "kinetic_energy_and_motion": "S 100%"}, {"frequency_cm-1": 269, "symmetry": "T1u", "allowed_in": "infrared", "gruneisen_parameter": 0.91, "slope_cm-1_per_GPa": 2.3, "kinetic_energy_and_motion": "Co 94%"}, {"frequency_cm-1": 285, "symmetry": "Eg", "allowed_in": "Raman", "gruneisen_parameter": 0.95, "slope_cm-1_per_GPa": 2.5, "kinetic_energy_and_motion": "S 100%"}, {"frequency_cm-1": 322, "symmetry": "A2u", "allowed_in": "neither Raman nor infrared", "gruneisen_parameter": 0.92, "slope_cm-1_per_GPa": 2.8, "kinetic_energy_and_motion": "Co 100%"}, {"frequency_cm-1": 338, "symmetry": "T2u", "allowed_in": "neither Raman nor infrared", "gruneisen_parameter": 1.05, "slope_cm-1_per_GPa": 3.3, "kinetic_energy_and_motion": "S 63%, Co 37%; stretches Co–S"}, {"frequency_cm-1": 339, "symmetry": "T2g", "allowed_in": "Raman", "gruneisen_parameter": 1.13, "slope_cm-1_per_GPa": 3.6, "kinetic_energy_and_motion": "S 90%"}, {"frequency_cm-1": 345, "symmetry": "Eu", "allowed_in": "neither Raman nor infrared", "gruneisen_parameter": 1.31, "slope_cm-1_per_GPa": 4.2, "kinetic_energy_and_motion": "S 88%; stretches Co–S"}, {"frequency_cm-1": 367, "symmetry": "T1u", "allowed_in": "infrared", "gruneisen_parameter": 1.08, "slope_cm-1_per_GPa": 3.7, "kinetic_energy_and_motion": "S 53%, Co 47%; stretches Co–S"}, {"frequency_cm-1": 370, "symmetry": "A2u", "allowed_in": "neither Raman nor infrared", "gruneisen_parameter": 1.09, "slope_cm-1_per_GPa": 3.8, "kinetic_energy_and_motion": "S 100%; stretches Co–S"}, {"frequency_cm-1": 373, "symmetry": "T2g", "allowed_in": "Raman", "gruneisen_parameter": 1.44, "slope_cm-1_per_GPa": 5.0, "kinetic_energy_and_motion": "S 89%; stretches Co–S"}, {"frequency_cm-1": 377, "symmetry": "T1u", "allowed_in": "infrared", "gruneisen_parameter": 1.23, "slope_cm-1_per_GPa": 4.3, "kinetic_energy_and_motion": "S 71%, Co 29%; stretches Co–S"}, {"frequency_cm-1": 392, "symmetry": "A1g", "allowed_in": "Raman", "gruneisen_parameter": 0.8, "slope_cm-1_per_GPa": 2.9, "kinetic_energy_and_motion": "S 100%; stretches Co–S"}], "bulk_modulus_GPa": 107}, "structure": {"origin_choice": 2, "cell": {"a": 9.446}, "sites": [["Co", "8a", 0.125, 0.125, 0.125], ["Co", "16d", 0.5, 0.5, 0.5], ["S", "32e", 0.2618, 0.2618, 0.2618]], "relaxed_in": "r²SCAN", "starting_structure": "a measured one from the Crystallography Open Database"}, "ground_state": {"method": "r²SCAN", "program": "dft", "energy_above_hull_meV_per_atom": 0, "magnetic_order": "antiferromagnetic"}, "notes_on_the_results": {"notes": ["A separate calculation of its harmonic spectrum, by frozen waves, found no imaginary mode at its own wavevectors."]}, "run_times": {"this_property": ["r²SCAN relaxation in a fixed cell, 3 runs (14 atoms, 6×6×6 k-mesh, spin-polarised): from 10 s (1 step) to 20 s (3 steps) on 16 vCPUs (AMD EPYC), summing to 45 s.", "r²SCAN finite-difference Γ-point phonons with their ground state, 3 runs (14 atoms, 6×6×6 k-mesh, spin-polarised): 2.0 to 2.4 min each on 16 vCPUs (AMD EPYC), summing to 6.5 min.", "Together these used 1.9 vCPU-hours."]}}